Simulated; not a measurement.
{"formula": "Ba2InGaSe5", "space_group": "Cmc2_1", "property": "refractive index and optical absorption", "method": {"name": "r²SCAN+rVV10 by independent particles, moved to HSE06's gap, without excitons, local fields, phonons or spin–orbit coupling", "program": "dft", "known_error": "In our tests on 54 crystals with direct gaps over 1.2 eV, it missed the refractive index measured below the gap by 3% on average, while Abbe numbers were about a quarter too high, and absorption near the edge was often only half the measured."}, "notes": ["The onsets share the error of HSE06's gap. In our tests on 150 semiconductors to which it gave 1 to 4 eV, HSE06 missed the measured gap by 0.3 eV on average, and was up to about 1 eV too narrow in ionic ones.", "The remaining notes are on the crystal's structure and ground state.", "The gap in r²SCAN+rVV10 is typically 20 to 30% too narrow, by our tests."], "caution": "Some of these results are doubtful; see the notes after them.", "values": {"refractive_index_at_long_wavelengths": 2.53, "electronic_permittivity": 6.42, "refractive_index_at_589_nm": 2.83, "refractive_index_at_589_nm_by_polarisation": {"along a": 2.86, "along b": 2.73, "along c": 2.88}, "birefringence_at_long_wavelengths": 0.112, "birefringence_at_589_nm": 0.146, "abbe_number": null, "onset_of_direct_absorption_at_1_per_μm_eV": 2.18, "onset_above_band_gap_eV": 0.21, "onset_of_direct_absorption_at_10_per_μm_eV": 3.03, "direct_absorption_at_589_nm_per_μm": 0.32, "efficiency_of_an_ideal_solar_cell_0.5_μm_thick_by_direct_absorption_percent": 17.5}, "structure": {"cell": {"a": 4.103, "b": 19.415, "c": 12.878}, "sites": [["Ba", "4a", 0, 0.1162, 0], ["Ba", "4a", 0, 0.1232, 0.3791], ["In", "4a", 0, 0.2212, 0.6605], ["Ga", "4a", 0, 0.4377, 0.2424], ["Se", "4a", 0, 0.0463, 0.6372], ["Se", "4a", 0, 0.286, 0.0206], ["Se", "4a", 0, 0.3163, 0.3013], ["Se", "4a", 0, 0.3539, 0.6884], ["Se", "4a", 0, 0.4965, 0.4033]], "relaxed_in": "r²SCAN+rVV10", "starting_structure": "a calculated one from the Alexandria database"}, "ground_state": {"method": "r²SCAN+rVV10", "program": "dft", "energy_above_hull_meV_per_atom": 30, "magnetic_order": "none"}, "notes_on_the_results": {"notes": ["Every transition is moved up by 0.48 eV, which makes the least direct gap 1.98 eV, as in HSE06. That is also its band gap.", "The transition across r²SCAN+rVV10's least direct gap, at Γ, is weak: its Kane energy 2|p|²/m is 0.03 eV, as a mean over polarisations (0.10 along a, 0.00 along b and 0.00 along c). The first transition at that point whose mean Kane energy is 1 eV or more lies 0.31 eV higher.", "The polarisations' onsets lie close together: their spread, from where one reaches 1 per μm to where all do, is 0.07 eV.", "Up to 9 eV, the mean ε₂, smoothed by 0.1 eV, has a peak of 11 at 6.1 eV.", "Light of 589 nm lies above the direct gap, so the index there is the real part of a complex one, which we haven't tested and which can change fast with the wavelength. The mean index rises by 0.1554 from 656 to 486 nm, for an Abbe number of 11.8, which doesn't count, since the crystal absorbs at or near those wavelengths.", "Sunlight (AM1.5G) offers 15.1 mA/cm² above the band gap of 1.98 eV, of which a film 500 nm thick on a mirror, with no reflection at its front, absorbs 11.4. With only the radiative loss of a perfect absorber with that gap, a film's efficiency would be 17.5%.", "Spin–orbit coupling, which is left out, narrows the band gap by 0.10 eV, and may move the onsets by as much."]}, "run_times": {"this_property": ["HSE06 single point with band energies (18 atoms, 60 k-points, bands at 2 k-points): 32 s on 32 vCPUs (AMD EPYC).", "r²SCAN+rVV10 single point with independent-particle optics (18 atoms, 40 k-points, 20-point k-mesh for the optics, 237 bands, k·p interpolation between the k-points): 3.1 min on 4 vCPUs (AMD EPYC).", "r²SCAN+rVV10 single point with independent-particle optics (18 atoms, 40 k-points, 1 k-point for the optics, 49 empty bands): 89 s on 4 vCPUs (AMD EPYC).", "Together these used 36 vCPU-minutes."]}}